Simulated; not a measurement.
{"formula": "Sn4As6P", "space_group": "Cc", "property": "Mössbauer parameters", "of": {"nucleus": "119Sn"}, "method": {"name": "r²SCAN+rVV10", "program": "dft", "known_error": "In our tests its isomer shifts missed 27 measured ones by 0.12 mm/s on average, and its splittings were typically a quarter off, and too large for tin(II)."}, "notes": ["The parameters are for atoms at rest. Velocities are for the γ ray of 23.87 keV. The splitting has the sign of eQVzz, for the excited level's tabulated quadrupole moment Q of −132 mb (Stone, IAEA, INDC(NDS)-0833, 2021). A site's number counts its element's sites in the structure's order.", "The isomer shift is against CaSnO₃ or SnO₂, from the density at the nucleus by a straight line that is fitted to the measured shifts of 27 sites. How well it ranks similar crystals hasn't been tested.", "Spin–orbit coupling is left out, which can move the gradients at and beside Sn. In our tests it moved some heavy elements' by next to nothing, and Bi's in Bi₂Se₃ by over half.", "Where the asymmetry is near 1, the signs and Vzz's axis say little."], "structure": {"cell": {"a": 13.656, "b": 7.16, "c": 12.943, "beta": 114.2}, "sites": [["Sn", "4a", 0, 0.0687, 0], ["Sn", "4a", 0.1257, 0.2564, 0.3317], ["Sn", "4a", 0.3077, 0.4094, 0.6986], ["Sn", "4a", 0.3246, 0.1246, 0.0078], ["As", "4a", 0.1037, 0.4936, 0.6718], ["As", "4a", 0.1352, 0.2894, 0.9529], ["As", "4a", 0.1568, 0.0138, 0.703], ["As", "4a", 0.3208, 0.2567, 0.5111], ["As", "4a", 0.3859, 0.2307, 0.2238], ["As", "4a", 0.4476, 0.2377, 0.8896], ["P", "4a", 0.0678, 0.2405, 0.761]], "relaxed_in": "r²SCAN+rVV10", "starting_structure": "a calculated one from the Alexandria database"}, "values": {"sites": {"Sn1": {"isomer_shift_mm_per_s": 2.34, "quadrupole_splitting_mm_per_s": 0.34, "Vzz_1e21_V_per_m2": -3.71, "asymmetry": 0.77, "Vzz_axis": "at 43° to its shortest bond (to As)"}, "Sn2": {"isomer_shift_mm_per_s": 2.49, "quadrupole_splitting_mm_per_s": 0.51, "Vzz_1e21_V_per_m2": -5.51, "asymmetry": 0.86, "Vzz_axis": "at 27° to its shortest bond (to As)"}, "Sn3": {"isomer_shift_mm_per_s": 2.32, "quadrupole_splitting_mm_per_s": 0.34, "Vzz_1e21_V_per_m2": -3.81, "asymmetry": 0.7, "Vzz_axis": "at 17° to its shortest bond (to As)"}, "Sn4": {"isomer_shift_mm_per_s": 2.41, "quadrupole_splitting_mm_per_s": 0.38, "Vzz_1e21_V_per_m2": -4.36, "asymmetry": 0.49, "Vzz_axis": "at 74° to its shortest bond (to As)"}}, "mean_isomer_shift_mm_per_s": 2.39}, "ground_state": {"method": "r²SCAN+rVV10", "program": "dft", "energy_above_hull_meV_per_atom": 109, "magnetic_order": "none"}, "notes_on_the_results": {"notes": ["By Löwdin's projections, Sn2's valence shell holds 1.54 s and 2.20 p electrons, of which the p orbital along the axis of Vzz holds 0.77 electrons, and the two across it 0.72 each on average; Sn3's valence shell holds 1.49 s and 2.17 p electrons, of which the p orbital along the axis of Vzz holds 0.74 electrons, and the two across it 0.72 each on average; Sn4's valence shell holds 1.52 s and 2.22 p electrons, of which the p orbital along the axis of Vzz holds 0.77 electrons, and the two across it 0.72 each on average. These counts move charge from anions to cations, so they compare only between sites with like neighbours, and to about 0.03 electron. In our tests an imbalance of under 0.2 electron followed the gradient poorly. In a few test crystals an s electron was worth about +3.6 mm/s of shift, and a p electron −0.4."]}, "run_times": {"this_property": ["r²SCAN+rVV10 single point with electric field gradients, 2 runs (22 atoms): 76 s (192 k-points) and 1.8 min (375 k-points) on 16 vCPUs (AMD EPYC).", "r²SCAN+rVV10 single point (22 atoms, 192 k-points): 86 s on 16 vCPUs (AMD EPYC).", "Together these used 72 vCPU-minutes."]}}